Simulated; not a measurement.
{"formula": "Pd6Au2Bi", "space_group": "C2/m", "property": "Bader charges", "method": {"name": "r²SCAN, with Bader's analysis of the density", "program": "our DFT code", "known_error": "In our tests on over 100 crystals, our DFT code's and VASP's mean charges of an element differed by 0.01 e in the median, and by about 0.3 e at most, in perchlorates, where our DFT code's match a calculation with all the electrons."}, "notes": ["Sites are numbered by element in the order of the structure's list, and are given only where an element's atoms differ by 0.05 e or more.", "A Bader charge is not an oxidation state: in a salt it's usually smaller, and in an alloy it also counts how the atoms share the space.", "Our own script averages the atoms' charges, and gives any maximum of the density on a bond between two like atoms of a non-metal or metalloid to those atoms.", "Electrons between the atoms, as in an electride, count as an atom's unless the density has a maximum there.", "The values leave out spin–orbit coupling."], "values": {"mean_charges_e": {"Pd": -0.05, "Au": -0.24, "Bi": 0.77}, "charges_of_unlike_sites_e": {"Pd1": -0.03, "Pd2": 0.01, "Pd3": -0.11}, "mean_basin_volumes_Å3": {"Pd": 15.8, "Au": 18.1, "Bi": 18.4}}, "structure": {"cell": {"a": 8.862, "b": 4.14, "c": 8.489, "beta": 106.48}, "sites": [["Pd", "4i", 0.0104, 0, 0.339], ["Pd", "4i", 0.3392, 0, 0.4462], ["Pd", "4i", 0.3415, 0, 0.1152], ["Au", "4i", 0.3143, 0, 0.7587], ["Bi", "2a", 0, 0, 0]], "relaxed_in": "r²SCAN", "starting_structure": "a calculated one from the Alexandria database"}, "ground_state": {"method": "r²SCAN", "program": "our DFT code", "energy_above_hull_meV_per_atom": 48, "magnetic_order": "none"}, "run_times": {"this_property": ["Our DFT code, r²SCAN single point with Bader charges (9 atoms, 576 k-points): 14 s on 16 vCPUs (AMD EPYC)."]}}